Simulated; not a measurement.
{"formula": "Mg15Ga", "space_group": "P-6m2", "property": "relaxed structure and formation energy", "method": {"name": "r²SCAN", "program": "dft", "known_error": "On alloys and other crystals with few anions or none in our tests, it missed measured formation enthalpies by 0.05 eV per atom and volumes by 1.5% on average. Its competing phases and elements may have used any of our builds. Put on one zero, their energies agreed within 0.13 meV per atom in nine of ten, but about one magnetic run in fifty ended in another state."}, "notes": ["A learned potential took the relaxation's first steps, and DFT finished it. No distortion of lower symmetry was looked for, except any that an order of spins or orbitals brings, so the crystal may be unstable against one.", "The hull is built from a list of measured and predicted phases of these elements, in the same method. Most of those were relaxed by a learned potential and then loosely by DFT, which in a few left the potential's cell as it was.", "The states at the Fermi level are averaged over about 0.1 eV.", "A label such as Mg1 counts that element's sites, in the structure's order.", "The formation energy is relative to hcp Mg and α-Ga.", "Our list of phases has no other structure of this formula, so none was compared.", "The relaxed crystal is itself among the listed phases, one from the Materials Project."], "values": {"formation_energy_eV_per_atom": -0.013, "energy_above_hull_meV_per_atom": 18, "cohesive_energy_eV_per_atom": 1.79, "band_gap_eV": 0.0, "states_at_fermi_level_per_eV_per_atom": 0.36, "unenhanced_sommerfeld_coefficient_mJ_per_K2_per_mol_of_atoms": 0.85, "density_g_per_cm3": 2.05, "volume_Å3_per_atom": 22.0, "magnetic_order": "none", "dimensions_of_bonding": 3, "is_polar": false, "nearest_neighbours_Å": {"Mg–Ga": 3.08, "Mg–Mg": 3.1}, "neighbours": {"Mg1": "12 Mg (6 at 3.16 and 6 at 3.17 Å) [anticuboctahedron]", "Mg2": "12 Mg (3 at 3.13, 3 at 3.14 and 6 at 3.16 Å) [anticuboctahedron]", "Mg3": "12 Mg at 3.13 to 3.18 Å [anticuboctahedron]", "Mg4": "10 Mg at 3.10 to 3.19 Å and 2 Ga at 3.16 Å [anticuboctahedron]", "Mg5": "1 Ga at 3.08 Å and 11 Mg at 3.10 to 3.18 Å [anticuboctahedron]", "Ga": "12 Mg (6 at 3.08 and 6 at 3.16 Å) [anticuboctahedron]"}, "lowest_mixture_of_other_formulas": [{"formula": "Mg", "share_of_atoms": 0.781}, {"formula": "Mg5Ga2", "space_group": "Ibam", "share_of_atoms": 0.219, "formation_energy_eV_per_atom": -0.142, "structure_is_from": "the Materials Project"}], "energy_above_that_mixture_meV_per_atom": 18}, "structure": {"cell": {"a": 6.313, "c": 10.197}, "sites": [["Mg", "1a", 0, 0, 0], ["Mg", "2h", "1/3", "2/3", 0.2481], ["Mg", "3j", 0.5011, 0.4989, 0], ["Mg", "3k", 0.4984, 0.5016, 0.5], ["Mg", "6n", 0.8348, 0.1652, 0.2552], ["Ga", "1b", 0, 0, 0.5]], "relaxed_in": "r²SCAN", "before_relaxation": {"source": "a calculated one from the Materials Project", "space_group": "P-6m2", "cell": {"a": 6.307, "c": 10.188}, "sites": [["Mg", "1a", 0, 0, 0], ["Mg", "2h", "1/3", "2/3", 0.2496], ["Mg", "3j", 0.5006, 0.4994, 0], ["Mg", "3k", 0.4992, 0.5008, 0.5], ["Mg", "6n", 0.8341, 0.1659, 0.2553], ["Ga", "1b", 0, 0, 0.5]]}}, "notes_on_the_results": {"notes": ["No moments survive from a start with parallel spins."]}, "run_times": {"relaxation_and_ground_state": ["The learned potential PET-MAD, first guess at the structure, which DFT may not use (16 atoms): 9 s on 4 vCPUs (Intel Xeon).", "r²SCAN single point, 3 runs (16 atoms): from 3 s (144 k-points, light settings) to 3 s (144 k-points, spin-polarised, light settings) on one H100 GPU, summing to 8 s.", "r²SCAN single point (16 atoms, 847 k-points): 2.3 min on 4 vCPUs (AMD EPYC 7R43).", "r²SCAN relaxation (16 atoms, 144 k-points, 6 steps): 44 s on 4 vCPUs (Intel Xeon 6975P-C).", "r²SCAN relaxation (16 atoms, 847 k-points, 4 steps): 4 s on one H100 GPU.", "r²SCAN single point with band energies (16 atoms, 196 k-points, bands at 88 k-points): 13 s on 16 vCPUs (AMD EPYC).", "Together these used 16 vCPU-minutes and 12 s of an H100."]}}